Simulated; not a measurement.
{"formula": "Zr2IrZn", "space_group": "P2_1/m", "property": "Bader charges", "method": {"name": "r²SCAN, with Bader's analysis of the density", "program": "our DFT code", "known_error": "In our tests on over 100 crystals, our DFT code's and VASP's mean charges of an element differed by 0.01 e in the median, and by about 0.3 e at most, in perchlorates, where our DFT code's match a calculation with all the electrons."}, "notes": ["Sites are numbered by element in the order of the structure's list, and are given only where an element's atoms differ by 0.05 e or more.", "A Bader charge is not an oxidation state: in a salt it's usually smaller, and in an alloy it also counts how the atoms share the space.", "Our own script averages the atoms' charges, and gives any maximum of the density on a bond between two like atoms of a non-metal or metalloid to those atoms.", "Electrons between the atoms, as in an electride, count as an atom's unless the density has a maximum there.", "The values leave out spin–orbit coupling."], "structure": {"cell": {"a": 5.613, "b": 4.338, "c": 6.743, "beta": 114.13}, "sites": [["Zr", "2e", 0.1712, 0.25, 0.4078], ["Zr", "2e", 0.7227, 0.25, 0.9207], ["Ir", "2e", 0.1447, 0.25, 0.7959], ["Zn", "2e", 0.6153, 0.25, 0.2982]], "relaxed_in": "r²SCAN", "starting_structure": "a calculated one from the Alexandria database"}, "values": {"mean_charges_e": {"Zr": 1.54, "Ir": -2.34, "Zn": -0.74}, "charges_of_unlike_sites_e": {"Zr1": 1.51, "Zr2": 1.57}, "mean_basin_volumes_Å3": {"Zr": 14.7, "Ir": 26.9, "Zn": 18.6}}, "ground_state": {"method": "r²SCAN", "program": "our DFT code", "energy_above_hull_meV_per_atom": 0, "magnetic_order": "none"}, "run_times": {"this_property": ["Our DFT code, r²SCAN single point with Bader charges (8 atoms, 576 k-points): 14 s on 16 vCPUs (AMD EPYC)."]}}